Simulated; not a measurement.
{"formula": "CeCo2As2", "space_group": "I4/mmm", "property": "electric field gradients and quadrupole couplings", "method": {"name": "r²SCAN", "program": "dft", "known_error": "In our tests on 74 crystals, none a known magnet or with a U, 83 quadrupole couplings lay typically 10% from the measured ones, but small ones can be far off, and in four salts with nearly degenerate d orbitals Fe's Mössbauer splittings were mostly 1.6 to 3 times too large."}, "notes": ["The gradients are for atoms at rest. Vzz is the tensor's principal value of largest size. A coupling is the size of eQVzz/h, for the isotope's tabulated quadrupole moment Q (Stone, IAEA, INDC(NDS)-0833, 2021).", "Spin–orbit coupling is left out, which can move the gradients at and beside Ce. In our tests it moved some heavy elements' by next to nothing, and Bi's in Bi₂Se₃ by over half.", "The gradients are those of the magnetic state, whose order, uneven filling of the orbitals or slight distortion can give a site a gradient or an asymmetry that the structure's symmetry forbids. Where it makes a site's atoms differ, the largest is given. An NQR line leaves out the hyperfine field of that order, which would split it.", "The remaining notes are on the crystal's structure and ground state.", "A real form can lie above another if it is made at high pressure or temperature. DFT can also misrank two forms, as r²SCAN puts rutile above anatase, and hcp Co above bcc.", "r²SCAN leaves the 4f electron of trivalent Ce at the Fermi level, which can make an insulator a metal. A partly filled 4f shell has several states in r²SCAN, and a calculation can end in one that is up to 0.1 eV per atom above the lowest. r²SCAN puts the magnetic metals Cr, Fe and Co too low in energy beside many of their compounds, so one that has been made can seem unstable, most of all where that element is among its competing phases.", "r²SCAN can give a metal moments that are too large, or that the real one lacks, and can choose the wrong order."], "caution": "Some of these results are doubtful; see the notes after them.", "structure": {"cell": {"a": 4.065, "c": 10.032}, "sites": [["Ce", "2a", 0, 0, 0], ["Co", "4d", 0, 0.5, 0.25], ["As", "4e", 0, 0, 0.3641]], "relaxed_in": "r²SCAN", "starting_structure": "a calculated one from the Materials Project"}, "values": {"sites": {"Ce": {"Vzz_1e21_V_per_m2": null}, "Co": {"Vzz_1e21_V_per_m2": -2.67, "asymmetry": 0.0, "isotope": "59Co", "quadrupole_coupling_size_MHz": 27.1, "highest_NQR_line_MHz": 5.81}, "As": {"Vzz_1e21_V_per_m2": 14.2, "asymmetry": 0.0, "Vzz_axis": "along c", "isotope": "75As", "quadrupole_coupling_size_MHz": 107, "highest_NQR_line_MHz": 53.3}}}, "ground_state": {"method": "r²SCAN", "program": "dft", "energy_above_hull_meV_per_atom": 41, "magnetic_order": "ferrimagnetic", "kind_of_order_is_decided_in_this_method": false}, "notes_on_the_results": {"notes": ["In 10²¹ V/m², Vzz comes out as −2.08 (asymmetry 0.00) at Ce. That isn't given as a value, since the f shell may be partly filled, and this calculation can't be relied on for which of its orbitals are filled.", "By Löwdin's projections, As's p orbital along the axis of Vzz holds 1.12 electrons, and the two across it 1.31 each on average. These counts move charge from anions to cations, so they compare only between sites with like neighbours, and to about 0.03 electron. In our tests an imbalance of under 0.2 electron followed the gradient poorly.", "At Co, a coarser mesh of k-points may change the gradient by up to a quarter, or by 0.04 × 10²¹ V/m² where it is small.", "The remaining notes are on the crystal's structure and ground state.", "Another structure of this formula, one built by analogy with a form of ThCo₂As₂, in space group P4/nmm, lies 18 meV per atom below the crystal.", "The magnetic order is undecided, since the lowest states are too close to rank with confidence."]}, "run_times": {"this_property": ["r²SCAN single point with electric field gradients (5 atoms, 4,800 k-points, spin-polarised): 46 s on 16 vCPUs (AMD EPYC).", "r²SCAN single point with electric field gradients (5 atoms, 2,304 k-points, spin-polarised): 1.8 min on 4 vCPUs (AMD EPYC).", "r²SCAN single point (5 atoms, 1,152 k-points, spin-polarised): 66 s on 4 vCPUs (AMD EPYC).", "Together these used 24 vCPU-minutes."]}}